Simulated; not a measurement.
{"formula": "Sr2Pd4InGa3", "space_group": "P-4m2", "property": "electric field gradients and quadrupole couplings", "method": {"name": "r²SCAN", "program": "our DFT code", "known_error": "In our tests on 74 crystals, 83 quadrupole couplings of various elements lay typically 10% from the measured ones, and within 25% four times in five, though small ones can be far off."}, "notes": ["The gradients are for atoms at rest. Vzz is the tensor's principal value of largest size. A coupling is the size of eQVzz/h, for the isotope's tabulated quadrupole moment Q (Stone, IAEA, INDC(NDS)-0833, 2021). A site's number counts its element's sites in the structure's order.", "Spin–orbit coupling is left out, which can move the gradients at and beside In. In our tests it moved some heavy elements' by next to nothing, and Bi's in Bi₂Se₃ by over half."], "caution": "Some of these results are doubtful; see the notes after them.", "structure": {"cell": {"a": 4.486, "c": 10.309}, "sites": [["Sr", "2g", 0, 0.5, 0.2385], ["Pd", "1a", 0, 0, 0], ["Pd", "1b", 0.5, 0.5, 0], ["Pd", "2g", 0, 0.5, 0.6415], ["In", "1c", 0.5, 0.5, 0.5], ["Ga", "1d", 0, 0, 0.5], ["Ga", "2g", 0, 0.5, 0.8857]], "relaxed_in": "r²SCAN", "starting_structure": "a calculated one from the Alexandria database"}, "values": {"sites": {"Sr": {"Vzz_1e21_V_per_m2": 1.4, "asymmetry": 0.16, "isotope": "87Sr", "quadrupole_coupling_size_MHz": 10.3, "highest_NQR_line_MHz": 1.71}, "Pd1": {"Vzz_1e21_V_per_m2": 8.02, "asymmetry": 0.0, "isotope": "105Pd", "quadrupole_coupling_size_MHz": 128, "highest_NQR_line_MHz": 38.4}, "Pd2": {"Vzz_1e21_V_per_m2": 8.0, "asymmetry": 0.0, "isotope": "105Pd", "quadrupole_coupling_size_MHz": 128, "highest_NQR_line_MHz": 38.3}, "Pd3": {"Vzz_1e21_V_per_m2": -2.69, "asymmetry": 0.1, "isotope": "105Pd", "quadrupole_coupling_size_MHz": 43.0, "highest_NQR_line_MHz": 12.9}, "In": {"Vzz_1e21_V_per_m2": -2.69, "asymmetry": 0.0, "isotope": "115In", "quadrupole_coupling_size_MHz": 50.2, "highest_NQR_line_MHz": 8.37}, "Ga1": {"Vzz_1e21_V_per_m2": -1.34, "asymmetry": 0.0, "Vzz_axis": "along c", "isotope": "69Ga", "quadrupole_coupling_size_MHz": 5.53, "highest_NQR_line_MHz": 2.77}, "Ga2": {"Vzz_1e21_V_per_m2": -2.88, "asymmetry": 0.03, "Vzz_axis": "along c (towards a neighbouring Pd)", "isotope": "69Ga", "quadrupole_coupling_size_MHz": 11.9, "highest_NQR_line_MHz": 5.95}}}, "ground_state": {"method": "r²SCAN", "program": "our DFT code", "energy_above_hull_meV_per_atom": 38, "magnetic_order": "none"}, "notes_on_the_results": {"notes": ["By Löwdin's projections, Ga1's p orbital along the axis of Vzz holds 0.74 electrons, and the two across it 0.68 each on average; Ga2's p orbital along the axis of Vzz holds 0.78 electrons, and the two across it 0.72 each on average. These counts move charge from anions to cations, so they compare only between sites with like neighbours, and to about 0.03 electron. In our tests an imbalance of under 0.2 electron followed the gradient poorly.", "The gradient at Pd1, Pd2 and Pd3 is what is left of large parts that cancel. In our repeats of gradients over 0.3 × 10²¹ V/m² that passed our other checks, our DFT code's and VASP's sizes differed by over a quarter at 3 of 36 sites of Pd and 12 of 55 of Pt.", "At Sr, Pd1, Pd2, Pd3 and In, a coarser mesh of k-points may change the gradient by up to a quarter, or by 0.04 × 10²¹ V/m² where it is small."]}, "run_times": {"this_property": ["Our DFT code, r²SCAN single point with electric field gradients, 2 runs (10 atoms): 17 s (968 k-points) and 31 s (1,960 k-points) on 16 vCPUs (AMD EPYC).", "Our DFT code, r²SCAN single point (10 atoms, 432 k-points): 43 s on 4 vCPUs (AMD EPYC).", "Together these used 16 vCPU-minutes."]}}